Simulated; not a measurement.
{"formula": "C18H14BrNO", "space_group": "P2_1", "property": "band gap", "method": {"name": "HSE06, without phonons or spin–orbit coupling, but for the values that name the coupling", "program": "dft", "known_error": ""}, "notes": ["HSE06's band edges were sought on its k-mesh, at points where the ground state's bands lie at or near their edges, and where its own levels pointed to a narrower gap. So a place that symmetry doesn't fix is usually taken from those bands, and is only rough.", "Coordinates of k are in the reciprocal axes of the conventional cell."], "structure": {"cell": {"a": 6.067, "b": 8.544, "c": 13.38, "beta": 98.04}, "sites": [["C", "2a", 0.0154, 0, 0.207], ["C", "2a", 0.0874, 0.2553, 0.4617], ["C", "2a", 0.111, 0.008, 0.1174], ["C", "2a", 0.1177, 0.8988, 0.282], ["C", "2a", 0.1502, 0.1566, 0.5418], ["C", "2a", 0.1501, 0.3693, 0.2991], ["C", "2a", 0.2175, 0.2696, 0.3826], ["C", "2a", 0.2774, 0.5852, 0.7073], ["C", "2a", 0.2701, 0.3808, 0.2205], ["C", "2a", 0.2956, 0.9204, 0.1024], ["C", "2a", 0.2997, 0.8088, 0.267], ["C", "2a", 0.3489, 0.0708, 0.5457], ["C", "2a", 0.3918, 0.8175, 0.1771], ["C", "2a", 0.4156, 0.179, 0.3845], ["C", "2a", 0.4123, 0.2201, 0.8405], ["C", "2a", 0.4623, 0.6867, 0.7], ["C", "2a", 0.4638, 0.2892, 0.2193], ["C", "2a", 0.4787, 0.0822, 0.4694], ["H", "2a", 0.065, 0.8231, 0.5424], ["H", "2a", -0.0037, 0.4348, 0.2973], ["H", "2a", 0.0574, 0.8942, 0.3544], ["H", "2a", 0.0474, 0.1453, 0.6015], ["H", "2a", 0.2164, 0.4548, 0.1559], ["H", "2a", 0.2356, 0.4981, 0.6481], ["H", "2a", 0.3012, 0.7231, 0.8497], ["H", "2a", 0.304, 0.2836, 0.8849], ["H", "2a", 0.3647, 0.9311, 0.0323], ["H", "2a", 0.3754, 0.7329, 0.3272], ["H", "2a", 0.3146, 0.1842, 0.7694], ["H", "2a", 0.4017, -0.0056, 0.6094], ["H", "2a", 0.3701, 0.5134, 0.5245], ["H", "2a", 0.4652, 0.1137, 0.8827], ["O", "2a", 0.4318, 0.8006, 0.861], ["N", "2a", 0.1665, 0.5944, 0.7832], ["Br", "2a", 0.0167, 0.6438, 0.9869]], "relaxed_in": "r²SCAN+rVV10", "starting_structure": "a measured one from the Crystallography Open Database"}, "values": {"band_gap_eV": 2.47, "gap_type": "indirect, but nearly direct", "valence_top_at": "Γ", "conduction_bottom_at": "zone-boundary point k = (0, 0.5, 0.5)", "least_direct_gap_eV": 2.49, "least_direct_gap_at": "near k = (0, 0.39, 0.5)", "band_gap_with_spin_orbit_eV": 2.47}, "ground_state": {"method": "r²SCAN+rVV10", "program": "dft", "energy_above_hull_meV_per_atom": 215, "band_gap_eV": 1.9, "magnetic_order": "none"}, "notes_on_the_results": {"notes": ["Spin–orbit coupling doesn't change the gap in r²SCAN on this structure, and so is taken not to change HSE06's.", "The remaining notes are on the crystal's structure and ground state.", "Its volume ends 6% smaller than in the measured structure from which it began. The calculation leaves out thermal and zero-point expansion."]}, "run_times": {"this_property": ["HSE06 single point with band energies (70 atoms, 16 k-points, bands at 6 k-points): 79 s on 32 vCPUs (Intel Xeon).", "r²SCAN single point, 2 runs (70 atoms): 19 s (16 k-points) and 39 s (60 k-points) on 16 vCPUs (Intel Xeon).", "r²SCAN single point with band energies, 3 runs (70 atoms, 16 k-points): from 31 s (bands at 32 k-points) to 75 s (bands at 63 k-points) on 16 vCPUs (Intel Xeon), summing to 2.3 min.", "r²SCAN+SOC single point with band energies (70 atoms, 16 k-points, with a search for the band edges over many further k-points): 3.3 min on 16 vCPUs (Intel Xeon).", "Together these used 2.5 vCPU-hours.", "Of these, the runs added for a study of the band edges with spin–orbit coupling (methods run: r²SCAN, r²SCAN+SOC) used 1.8 vCPU-hours.", "A calculation may also rest on runs that weren't added for it."]}}